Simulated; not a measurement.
{"formula": "Ca10Sb4O3", "space_group": "I4/mmm", "property": "plasma frequency and Fermi velocity", "method": {"name": "r²SCAN", "program": "The DFT code and BoltzTraP2 26.3.1", "known_error": "In our tests on 28 metals, its plasma frequencies missed the measured ones by 13% in the median and were mostly too high, most of all in the magnets Fe and FeSn, at 1.7 and 2.6 times the measured."}, "notes": ["BoltzTraP2 interpolated the bands from 370 irreducible k-points. The sums over the Fermi surface are at 300 K, without spin–orbit coupling. The plasma frequency is Drude's, unscreened. All electrons are taken to have one mean free path λ, which isn't calculated. Correlations that make electrons heavier are left out."], "values": {"plasma_frequency_eV": 2.14, "rms_fermi_velocity_1e5_m_per_s": 3.34, "resistivity_times_mean_free_path_1e-16_ohm_m2": 38.8, "lowest_plasma_frequency_eV": 0.67, "highest_plasma_frequency_eV": 2.58, "resistivity_times_mean_free_path_along_best_axis_1e-16_ohm_m2": 27.1, "resistivity_times_mean_free_path_along_worst_axis_1e-16_ohm_m2": 273}, "structure": {"cell": {"a": 4.729, "c": 35.774}, "sites": [["Ca", "4c", 0, 0.5, 0], ["Ca", "4e", 0, 0, 0.0679], ["Ca", "4e", 0, 0, 0.213], ["Ca", "8g", 0, 0.5, 0.1362], ["Sb", "4e", 0, 0, 0.3017], ["Sb", "4e", 0, 0, 0.4328], ["O", "2a", 0, 0, 0], ["O", "4e", 0, 0, 0.1329]], "relaxed_in": "r²SCAN", "starting_structure": "a calculated one from the Alexandria database"}, "ground_state": {"method": "r²SCAN", "program": "dft", "energy_above_hull_meV_per_atom": 81, "magnetic_order": "none"}, "notes_on_the_results": {"notes": ["The plasma frequency is 2.58 eV in the ab plane and 0.67 along c, with a root mean square of 2.14. On their own k-mesh, these sums have 0.37 states per eV and atom at the Fermi level.", "The resistivity times λ is 27.1 × 10⁻¹⁶ Ω m² in the ab plane and 273 along c, with a harmonic mean of 38.8."]}, "run_times": {"this_property": ["r²SCAN single point with band energies, 7 runs (17 atoms, 144 k-points): from 7 s (bands at 30 k-points) to 2.2 min (bands at 320 k-points) on 16 vCPUs, summing to 5.0 min.", "BoltzTraP2, band interpolation and Boltzmann transport, 4 runs (17 atoms, 11 bands): from 2 s (65 irreducible k-points) to 4 s (370 irreducible k-points) on 4 vCPUs (AMD EPYC), summing to 12 s.", "Together these used 81 vCPU-minutes."]}}